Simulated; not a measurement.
{"formula": "WMo5", "space_group": "Cmmm", "property": "Bader charges", "method": {"name": "r²SCAN, with Bader's analysis of the density", "program": "our DFT code", "known_error": "In our tests on over 100 crystals, our DFT code's and VASP's mean charges of an element differed by 0.01 e in the median, and by about 0.3 e at most, in perchlorates, where our DFT code's match a calculation with all the electrons."}, "notes": ["A Bader charge is not an oxidation state: in a salt it's usually smaller, and in an alloy it also counts how the atoms share the space.", "Our own script averages the atoms' charges, and gives any maximum of the density on a bond between two like atoms of a non-metal or metalloid to those atoms.", "Electrons between the atoms, as in an electride, count as an atom's unless the density has a maximum there.", "The values leave out spin–orbit coupling."], "values": {"mean_charges_e": {"W": -0.14, "Mo": 0.03}, "mean_basin_volumes_Å3": {"W": 16.8, "Mo": 15.5}}, "structure": {"cell": {"a": 3.153, "b": 13.379, "c": 4.461}, "sites": [["W", "2a", 0, 0, 0], ["Mo", "2c", 0.5, 0, 0.5], ["Mo", "4i", 0, 0.3333, 0], ["Mo", "4j", 0, 0.1668, 0.5]], "relaxed_in": "r²SCAN", "starting_structure": "a calculated one from the Alexandria database"}, "ground_state": {"method": "r²SCAN", "program": "our DFT code", "energy_above_hull_meV_per_atom": 5, "magnetic_order": "none"}, "run_times": {"this_property": ["Our DFT code, r²SCAN single point with Bader charges (6 atoms, 972 k-points): 50 s on 4 vCPUs (Intel Xeon)."]}}